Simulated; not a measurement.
{"formula": "FeNb4S8", "space_group": "P6_3/mmc", "property": "orbital make-up of the electronic states", "method": {"name": "r²SCAN, with Löwdin's projections of the states", "program": "our DFT code", "known_error": "In our tests on 61 crystals, our DFT code and VASP agreed within 0.05 eV on a centre and 1 point on a share nine times in ten, but another choice of orbitals often changes a share by 10 to 60% of itself, and typically moves a centre by 0.1 eV, or by 0.3 for an early metal's d and 0.7 for a metal's p."}, "notes": ["Our DFT code projects the states on free atoms' orbitals, made orthogonal by Löwdin's method, and our own script averages over energy, so counts and shares are approximate.", "A shell's centre is the mean energy of the middle 80% of its filled states, over all its element's atoms, and its marks are the means around their 10% and 90% points. Its count includes its share of the bonds, so a formally empty shell has one too.", "Energies are from the Fermi level, and states are counted down to −12 eV, or −17 for Nb 4d and S 3p. A shell may have gaps between its marks, so its centre is a mean and needn't be a level. Weight in a distant band can pull a mark far out, and the centre too.", "Densities of states are of both spins, and are converged to about 5%, except beside narrow peaks and in dips. Those at the Fermi level are averaged over about 0.1 eV, so beside a steep edge they take in its tail.", "The rest of the states lies in shells that aren't named, such as most elements' outer s, or in no orbital, as between the atoms. Most metals' empty p shells aren't projected on, so their neighbours' counts and shares take in part of that weight.", "The remaining notes are on the crystal's structure and ground state.", "Without a U, r²SCAN can turn an insulating sulfide or selenide with moments into a metal, as r²SCAN did GaV₄S₈ in our tests, though most such metals had no gap in HSE06 either.", "r²SCAN can give a metal moments that are too large, or that the real one lacks, and can choose the wrong order."], "caution": "The crystal's structure or ground state is in some doubt; see the notes after the results.", "values": {"filled_shells": {"Fe 3d": {"electrons_per_atom": 6.2, "centre_eV": -4.31, "lower_mark_eV": -5.9, "upper_mark_eV": -1.3}, "Nb 4d": {"electrons_per_atom": 4.1, "centre_eV": null, "lower_mark_eV": null, "upper_mark_eV": -0.4}, "S 3p": {"electrons_per_atom": 4.5, "centre_eV": -3.73, "lower_mark_eV": -5.9, "upper_mark_eV": -1.7}}, "states_at_the_fermi_level_per_eV_per_atom": 0.35, "mean_states_per_eV_per_atom_in_ranges_from_the_fermi_level": {"−1.5 to 0 eV": 0.43, "−0.3 to 0 eV": 0.45, "0 to 0.3 eV": 0.31, "0 to 1.5 eV": 0.31}, "shares_at_the_fermi_level_percent": {"Nb 4d": 65, "S 3p": 18, "Fe 3d": 12, "the rest": 5}, "states_at_the_fermi_level_per_eV_per_atom_of_its_element": {"Fe 3d": 0.53, "Nb 4d": 0.73, "S 3p": 0.1}}, "structure": {"cell": {"a": 6.707, "c": 12.121}, "sites": [["Fe", "2a", 0, 0, 0], ["Nb", "2b", 0, 0, 0.25], ["Nb", "6h", 0.4946, 0.9892, 0.25], ["S", "4f", "1/3", "2/3", 0.1196], ["S", "12k", 0.1676, 0.3352, 0.6221]], "relaxed_in": "r²SCAN", "starting_structure": "a calculated one from the Materials Project"}, "ground_state": {"method": "r²SCAN", "program": "our DFT code", "energy_above_hull_meV_per_atom": 0, "magnetic_order": "antiferromagnetic"}, "notes_on_the_results": {"notes": ["Part of Nb 4d lies far down, among the s bands, which pull its lower mark down to −9.2 eV, and can pull its centre too, which comes out at −3.09 eV, so neither is given as a value.", "Within 1.5 eV of the Fermi level the density of states, per eV and atom and averaged over about 0.1 eV, is highest (0.78) at +0.35 eV. It stays above half of that from +0.23 to +0.47 eV. Within 1.5 eV of the Fermi level it is lowest (0.071) at the upper end of that range.", "The remaining notes are on the crystal's structure and ground state.", "Learned potentials relaxed some other structures of this formula and put them higher, and DFT didn't calculate them, so one may still be lower."]}, "run_times": {"this_property": ["Our DFT code, r²SCAN single point with density of states (52 atoms, 54 k-points, 360-point k-mesh for the density of states, spin-polarised): 5.2 min on 16 vCPUs (AMD EPYC)."]}}